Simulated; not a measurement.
{"formula": "Sr3Pa2PuP6", "space_group": "C2/m", "property": "plasma frequency and Fermi velocity", "method": {"name": "r²SCAN+rVV10", "program": "The DFT code and BoltzTraP2 26.3.1", "known_error": "In our tests on 28 metals, its plasma frequencies missed the measured ones by 13% in the median and were mostly too high, most of all in the magnets Fe and FeSn, at 1.7 and 2.6 times the measured."}, "notes": ["BoltzTraP2 interpolated the bands from 205 irreducible k-points. The sums over the Fermi surface are at 300 K, without spin–orbit coupling. The plasma frequency is Drude's, unscreened. All electrons are taken to have one mean free path λ, which isn't calculated. Correlations that make electrons heavier are left out.", "In reality an actinide's 5f bands are much changed by spin–orbit coupling and by correlation, which are left out, so these figures are only a rough guide wherever those bands reach the Fermi level.", "These are the figures of the magnetic order that is given, and can change much with that order.", "The remaining notes are on the crystal's structure and ground state.", "Few compounds of Pa have been made, so a missing competing phase is likelier than usual.", "A partly filled 5f shell has several states in r²SCAN, and a calculation can end in one that is up to 0.1 eV per atom above the lowest, with another gap and another ranking of the magnetic orders. In our tests, r²SCAN's volumes for metals with moments on plutonium ran from 6% too small to 10% too large.", "The ground state's moments on plutonium are the spins alone, without the orbital moments that spin–orbit coupling brings. The real moments on plutonium, and their order, may be quite different, and in many such metals they vanish.", "DFT can miss strong correlation in the 5f bands of protactinium and plutonium, so the real states at the Fermi level may be quite different.", "r²SCAN+rVV10 can give a metal moments that are too large, or that the real one lacks, and can choose the wrong order."], "structure": {"cell": {"a": 7.176, "b": 12.435, "c": 7.311, "beta": 109.13}, "sites": [["Sr", "2a", 0, 0, 0], ["Sr", "4g", 0, 0.3355, 0], ["Pa", "4h", 0, 0.167, 0.5], ["Pu", "2d", 0, 0.5, 0.5], ["P", "4i", 0.2282, 0, 0.7169], ["P", "8j", 0.244, 0.3282, 0.717]], "relaxed_in": "r²SCAN+rVV10", "starting_structure": "a calculated one from the Alexandria database"}, "values": {"plasma_frequency_eV": 1.48, "rms_fermi_velocity_1e5_m_per_s": 1.96, "resistivity_times_mean_free_path_1e-16_ohm_m2": 48.8, "lowest_plasma_frequency_eV": 1.32, "highest_plasma_frequency_eV": 1.66, "resistivity_times_mean_free_path_along_best_axis_1e-16_ohm_m2": 41.1, "resistivity_times_mean_free_path_along_worst_axis_1e-16_ohm_m2": 59.9, "spin_polarisation_of_current_percent": 7}, "ground_state": {"method": "r²SCAN+rVV10", "program": "dft", "energy_above_hull_meV_per_atom": 17, "magnetic_order": "ferromagnetic"}, "notes_on_the_results": {"notes": ["The plasma frequency is 1.66 eV normal to the ab plane, 1.45 along a and 1.32 along b, with a root mean square of 1.48.", "The resistivity times λ is 41.1 × 10⁻¹⁶ Ω m² normal to the ab plane, 48.9 along a and 59.9 along b, with a harmonic mean of 48.8.", "The mean plasma frequency is 1.09 eV for the majority spin and 1.01 eV for the minority spin, which add in squares. In these sums the two spins have 0.44 and 0.12 states per eV and atom, with root-mean-square velocities of 1.63 and 2.84 × 10⁵ m/s. With one relaxation time, the current's spin polarisation is 7%, in favour of the majority spin."]}, "run_times": {"this_property": ["r²SCAN+rVV10 single point with band energies, 3 runs (12 atoms, 320 k-points, spin-polarised): from 4.1 min (bands at 320 k-points) to 6.7 min (bands at 205 k-points) on 16 vCPUs (Intel Xeon), summing to 17 min.", "BoltzTraP2, band interpolation and Boltzmann transport, 2 runs (12 atoms): 4 s (12 bands, 88 irreducible k-points) and 5 s (13 bands, 205 irreducible k-points) on 4 vCPUs (Intel Xeon).", "Together these used 4.6 vCPU-hours."]}}